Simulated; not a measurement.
{"title": "HF replacing OH on (*O)₃Si(OH), with H₂O as the proton's relay, on amorphous SiO₂ with 4.1 OH per nm², at site 1", "sort": "exchange of an end group", "process": "chemical etching, by neutral molecules or atoms in a vacuum, with no ions, light or solvent", "equation": "(*O)₃Si(OH) + HF(g) + H₂O(g) → (*O)₃SiF + H₂O(g) + H₂O(g)", "notation": "A star marks an atom that is bound to the rest of the solid, a dot a dangling bond, and (g) one molecule or atom in the gas.", "surface": "amorphous SiO₂ with 4.1 OH per nm². The values are those of this slab's site 1 alone, and a glass's other sites can differ widely, even with the same formula.", "molecules": ["HF, hydrogen fluoride", "H₂O, water"], "series": [{"series": "A molecule breaks one of a surface atom's bonds (the proton's relay: H₂O; the surface: amorphous SiO₂ with 4.1 OH per nm²; the site: 1; the bond: to OH; the atom's end groups: (OH); the atom's bonds to the solid: 3)", "what_changes": "the etchant", "here": "HF"}, {"series": "A molecule breaks one of a surface atom's bonds (the etchant: HF; the surface: amorphous SiO₂ with 4.1 OH per nm²; the site: 1; the bond: to OH; the atom's end groups: (OH); the atom's bonds to the solid: 3)", "what_changes": "the proton's relay", "here": "H₂O"}, {"series": "A molecule breaks one of a surface atom's bonds (the etchant: HF; the proton's relay: H₂O; the atom's end groups: (OH); the atom's bonds to the solid: 3; the kind of bond: an end group's)", "what_changes": "the surface and its site", "here": "amorphous SiO₂ with 4.1 OH per nm²; site 1; (*O)₃Si(OH); bond to OH"}], "method": {"slab": "The slab was cut from a glass that the learned potential PET-MAD-S 1.6 quenched from the melt, and that r²SCAN+rVV10 relaxed to zero stress. Its lower part is held, and the cut bonds there are capped with H or OH. That potential chose which silanols to condense, and annealed the top, and r²SCAN+rVV10 then chose among several forms. For this record DFT relaxed all but the 34 held atoms of the slab's 101 (Si₂₉H₁₂O₆₀), in a periodic cell of 12.05 by 12.04 Å at 91° (1.45 nm²) that is 25 Å high.", "dft": "Plane-wave PAW DFT, with a cutoff of 570 eV (around which the plane waves fade out), the Γ point alone, Gaussian smearing of 0.01 eV and a dipole correction. Each gas is one molecule in a box, at the same cutoff. Structures were converged on r²SCAN+rVV10's own forces, to 0.03 eV/Å unless a doubt says otherwise, by our optimiser, in which a learned potential only chooses the next point. Each energy is then a single point with a search for lower electronic states, magnetic ones included. The values in HSE06-D3(BJ), rev-vdW-DF2, RPBE and ωB97M-V are such single points on r²SCAN+rVV10's structures, and not those methods' own minima or saddles. RPBE has no dispersion term, so can put a state that dispersion binds, as it does a large adsorbed molecule, far too high.", "search": "Paths were searched with the potential PET-MAD (PET-MAD-S 1.6, learned from r²SCAN without spin), with D3(BJ) added. From 1 choice of reacting atoms it relaxed 230 poses with the bonds half made, tried to climb from 30 of them to saddles, and drove the bonds from 16 other starts, and found 35 paths, repeats included. 9 of the lowest paths were then tried in DFT. The record gives one that runs downhill from the gas if there is one, and otherwise the lowest, preferring those without side reactions. Each saddle has a negative curvature in DFT, and was followed down on both sides. A lower path, or another reaction altogether, may exist. Any barrier between the gas and the path's start wasn't searched for in DFT. Beside those counts, a second search from 40 new starts, with another learned potential, offered DFT two further paths. Adsorbed forms were then sought again, by 236 relaxations on PET-MAD, this time also keeping those in which a proton passes to a base. DFT relaxed none of the new forms.", "clusters": "A value “on a cluster” is the slab's in ωB97M-V, plus the named method's less ωB97M-V's on H7FO5Si, which is cut from each structure around the reacting atoms, with H on its 3 cut bonds. A gas is its own cluster. Those runs are the DFT code's, all-electron and scalar-relativistic, with the functionals in x2c-TZVPPall with added diffuse functions, and with no counterpoise correction. CCSD(T) is on restricted Hartree–Fock orbitals, with a frozen core and frozen natural orbitals, in x2c-TZVPPall, and MP2 adds the step to x2c-QZVPPall with diffuse functions, without extrapolating. Whatever the cluster leaves out, such as most of a molecule's binding by dispersion, stays the hybrid's. As a test of the cut, the change from r²SCAN+rVV10 to ωB97M-V in the barrier differs by 0.09 eV between cluster and slab, or 8% of that value. The lowest product has a cluster of its own, around its reacting atoms and any other changed bonds, which is cut from the surface before the step too. No test of that cut is given.", "zero_point_terms": "They are harmonic, from the vibrations of 11 atoms at and around the reacting bonds, with all the others held.", "warnings": "The optimiser's points go through the program's interface for dynamics, which can warn of a trajectory's energy whenever the search jumps to an unrelated structure. A real change of electronic state at a given structure shows against its single point, and is then listed as a doubt."}, "known_errors": ["Where 17 saddles from the same search were set against experiments, mostly for small molecules on silicon and metals, r²SCAN+rVV10's energy from the gas was off by 0.38 eV on average (70% of their mean size), and too low in 16. Against seven measured activation energies of eliminations from silanes, halodisilanes and germanes in the gas, r²SCAN+rVV10 with zero-point terms was off by 0.18 eV on average (8%), and missed our mark on the changes between like reactions (0.28 eV off, or about 100% of their mean size). On those molecules ωB97M-V (7%) and CCSD(T) (5%) met our marks. The highest step of one atom's removal didn't predict the measured activation energies of eight whole etches of Si and SiO₂, and missed our mark. Three of those, all by halogens or their atoms, had a stage for which no path to a stable product was found, and the other five were off by 0.8 eV on average (about 80%).", "In a random 44 steps with a whole barrier, a harder search from another seed moved that by a mean 0.04 eV (3%), and lowered no highest saddle by over 0.05 eV, but in two it found only a barrier 0.3 or 0.5 eV (5 or 48%) higher. Of eight with a partial or stray path, it lowered one by 1.05 eV (75% of those barriers' mean). Of 11 with no barrier, it gave a saddle in one. ", "Energies are electronic ones, extrapolated to no smearing, with no zero-point, thermal or entropy terms and no spin–orbit coupling. They hold for this slab and coverage, and the slab's size wasn't varied for this case.", "A lower adsorbed form may still lie nearby. "], "doubts": ["This is one patch of 1.5 nm² of one glass, whose sites differ from each other and from other patches'. It has strained small rings, and hollows about 5 Å deep."], "reacting_bonds": {"mechanism_searched": "The reacting Si atom gains F, and the O atom from which it parts gains H. The proton goes by way of H₂O, which takes it and gives up one of its own.", "site_and_mechanism": "by a relay", "bonds_to_form": ["Si74–F102", "O104–H103", "O98–H105"], "bonds_to_break": ["F102–H103", "O104–H105", "Si74–O98"]}, "outcome": "Two saddles were found on the path.", "values": [{"quantity": "barrier"}, {"quantity": "saddle's energy from the gas"}, {"quantity": "reverse barrier"}, {"quantity": "adsorption energy", "definition": "The energy of the adsorbed complex less that of the reactants apart. It's negative where the gas binds, before it reacts. Only places near the reacting sites were searched.", "eV": {"r²SCAN+rVV10": -1.41, "CCSD(T) on a cluster": -1.16, "HSE06-D3(BJ)": -1.3, "rev-vdW-DF2": -1.32, "RPBE": -0.77, "ωB97M-V": -1.21}, "agreement": "The slab's 4 methods with dispersion agree on the sign, and span 0.20 eV, or 14% of r²SCAN+rVV10's value. RPBE, without dispersion, has the same sign as r²SCAN+rVV10.", "zero_point_term_to_add_eV": {"r²SCAN+rVV10": 0.18}}, {"quantity": "reaction energy", "definition": "The energy of the products apart less that of the reactants apart. It's negative where the step releases energy. The surface after was relaxed from this path's end, and may not be in its lowest form.", "eV": {"r²SCAN+rVV10": -0.29, "CCSD(T) on a cluster": -0.3, "HSE06-D3(BJ)": -0.23, "rev-vdW-DF2": -0.24, "RPBE": -0.33, "ωB97M-V": -0.28}, "agreement": "The slab's 4 methods with dispersion agree on the sign, and span 0.06 eV, or 21% of r²SCAN+rVV10's value. RPBE, without dispersion, has the same sign as r²SCAN+rVV10.", "zero_point_term_to_add_eV": {"r²SCAN+rVV10": 0.0}}, {"quantity": "reaction energy to the lowest product found", "definition": "The same equation's energy, to the lowest product found, which another step's search on this surface had reached, and DFT relaxed again here. No path to that product was calculated. This case's series take this value. Its route or site: by a relay. In it Si74 is bonded to F102, O77, O78 and O63; F102 is bonded to Si74.", "eV": {"r²SCAN+rVV10": -0.34, "CCSD(T) on a cluster": -0.35, "HSE06-D3(BJ)": -0.29, "rev-vdW-DF2": -0.3, "RPBE": -0.38, "ωB97M-V": -0.33}, "agreement": "The slab's 4 methods with dispersion agree on the sign, and span 0.05 eV, or 15% of r²SCAN+rVV10's value. RPBE, without dispersion, has the same sign as r²SCAN+rVV10."}, {"quantity": "reaction energy before anything leaves", "definition": "The energy of the path's end less that of the reactants apart.", "eV": {"r²SCAN+rVV10": -1.05, "CCSD(T) on a cluster": -0.89, "HSE06-D3(BJ)": -0.78, "rev-vdW-DF2": -0.77, "RPBE": 0.01, "ωB97M-V": -0.92}, "agreement": "The slab's 4 methods with dispersion agree on the sign, and span 0.28 eV, or 27% of r²SCAN+rVV10's value.", "zero_point_term_to_add_eV": {"r²SCAN+rVV10": 0.22}}, {"quantity": "desorption energy of what leaves", "definition": "The energy of the products apart less that of the path's end. It includes the surface's relaxation afterwards, and no barrier to it was searched for.", "eV": {"r²SCAN+rVV10": 0.76, "CCSD(T) on a cluster": 0.6, "HSE06-D3(BJ)": 0.54, "rev-vdW-DF2": 0.53, "RPBE": -0.34, "ωB97M-V": 0.64}, "agreement": "The slab's 4 methods with dispersion agree on the sign, and span 0.23 eV, or 30% of r²SCAN+rVV10's value. RPBE, without dispersion, has the opposite sign to r²SCAN+rVV10.", "zero_point_term_to_add_eV": {"r²SCAN+rVV10": -0.22}}], "states": {"about": "All of these are r²SCAN+rVV10's, unless a key names another method. An atom's number is its place in the cell, and a bonded neighbour is any atom within about 1.3 times the sum of the covalent radii, which at a saddle can be a mere contact. Energies count from the surface before the step, with any arriving gas far away. An imaginary wavenumber is from DFT's curvature along a direction that the optimiser's model gave, so its size is a lower limit. Stiff vibrations are the harmonic ones above 1300 cm⁻¹, of the atoms around the reacting bonds alone. A slab's gap and edges are those of the whole thin slab at its k-points, surface states and underside included, so they aren't the material's own. Where a molecule has no bound empty level, its LUMO is a state of its box. The dipole is the whole cell's, and is positive where its positive end is on top.", "in_order": [{"state": "the surface before the step", "is": "a minimum", "lengths_Å": {"Si74–O98": 1.59}, "stiff_vibrations_per_cm": [3479], "bonded_neighbours_Å": {"Si74": "O98 1.59, O77 1.61, O78 1.64, O63 1.65", "O98": "H99 0.98, Si74 1.59"}, "bader_charges_e": {"Si74": 3.35, "O98": -1.49}, "gap_eV": {"r²SCAN+rVV10": 6.22, "HSE06-D3(BJ)": 7.34}, "band_edges_from_the_vacuum_eV": {"r²SCAN+rVV10": {"highest_filled": -8.15, "lowest_empty": -1.93}, "HSE06-D3(BJ)": {"highest_filled": -9.09, "lowest_empty": -1.75}}, "dipole_e_Å": -0.49}, {"state": "the first arriving gas", "is": "a molecule of HF", "lengths_Å": {"F102–H103": 0.92}, "stiff_vibrations_per_cm": [4095], "bonded_neighbours_Å": {"F102": "H103 0.92", "H103": "F102 0.92"}, "bader_charges_e": {"F102": -0.72, "H103": 0.72}, "homo_lumo_gap_eV": {"r²SCAN+rVV10": 9.73, "HSE06-D3(BJ)": 10.74}}, {"state": "the second arriving gas", "is": "a molecule of H₂O", "lengths_Å": {"O104–H105": 0.96}, "stiff_vibrations_per_cm": [1643, 3811, 3912], "bonded_neighbours_Å": {"O104": "H105 0.96, H106 0.96", "H105": "O104 0.96"}, "bader_charges_e": {"O104": -1.14, "H105": 0.57}, "homo_lumo_gap_eV": {"r²SCAN+rVV10": 7.22, "HSE06-D3(BJ)": 7.97}}, {"state": "the adsorbed complex", "is": "a minimum off the path, the lowest that was found with the gas whole, which may lie at another site", "energy_eV": -1.41, "lengths_Å": {"O104–H103": 1.38, "F102–H103": 1.02, "O104–H105": 0.99, "H105–O98": 1.71, "F102–H93": 1.74}, "stiff_vibrations_per_cm": [1347, 1689, 2258, 3174, 3288, 3828], "bonded_neighbours_Å": {"H93": "O92 0.97", "O98": "H99 0.99, Si74 1.62", "F102": "H103 1.02", "H103": "F102 1.02", "O104": "H106 0.96, H105 0.99", "H105": "O104 0.99"}, "bader_charges_e": {"H93": 0.65, "O98": -1.49, "F102": -0.78, "H103": 0.72, "O104": -1.2, "H105": 0.65, "sum over the atoms from the gas": 0.0}, "gap_eV": {"r²SCAN+rVV10": 6.32, "HSE06-D3(BJ)": 7.47}, "dipole_e_Å": -0.49}, {"state": "the path's start", "is": "a minimum", "energy_eV": -1.19, "lengths_Å": {"Si74–F102": 4.31, "O104–H103": 1.48, "O98–H105": 1.89, "F102–H103": 0.99, "O104–H105": 0.98, "Si74–O98": 1.61}}, {"state": "saddle 1", "is": "a saddle", "energy_eV": -0.22, "lengths_Å": {"Si74–F102": 1.92, "O104–H103": 1.06, "O98–H105": 1.39, "F102–H103": 1.37, "O104–H105": 1.1, "Si74–O98": 1.72}, "angles_deg": {"H103–F102–Si74": 102, "O98–Si74–F102": 83, "F102–H103–O104": 151, "H105–O104–H103": 90, "O104–H105–O98": 156, "Si74–O98–H105": 103}, "imaginary_wavenumber_per_cm": 391, "stiff_vibrations_per_cm": [1436, 1592, 1658, 1833, 2423, 3218, 3781], "bonded_neighbours_Å": {"Si74": "O63 1.64, O77 1.64, O78 1.70, O98 1.72, F102 1.92", "O98": "H99 0.99, Si74 1.72", "F102": "Si74 1.92", "H103": "O104 1.06", "O104": "H106 0.97, H103 1.06, H105 1.10", "H105": "O104 1.10"}, "bader_charges_e": {"Si74": 3.35, "O98": -1.43, "F102": -0.82, "H103": 0.68, "O104": -1.19, "H105": 0.65}, "gap_eV": {"r²SCAN+rVV10": 6.17, "HSE06-D3(BJ)": 7.18}, "dipole_e_Å": 0.09}, {"state": "intermediate 1", "is": "a minimum", "energy_eV": -1.18, "lengths_Å": {"Si74–F102": 1.61, "O104–H103": 0.96, "O98–H105": 0.99, "F102–H103": 3.82, "O104–H105": 1.68, "Si74–O98": 1.92}, "stiff_vibrations_per_cm": [1624, 1718, 2945, 3268, 3444, 3862], "bonded_neighbours_Å": {"Si74": "F102 1.61, O77 1.66, O63 1.68, O78 1.70, O98 1.92", "O98": "H105 0.99, H99 1.01, Si74 1.92", "F102": "Si74 1.61", "H103": "O104 0.96", "O104": "H103 0.96, H106 0.98", "H105": "O98 0.99"}, "bader_charges_e": {"Si74": 3.36, "O98": -1.34, "F102": -0.87, "H103": 0.6, "O104": -1.22, "H105": 0.64}, "gap_eV": {"r²SCAN+rVV10": 6.06, "HSE06-D3(BJ)": 7.12}, "dipole_e_Å": -0.06}, {"state": "saddle 2", "is": "a saddle", "energy_eV": -0.99, "lengths_Å": {"Si74–F102": 1.59, "O104–H103": 0.96, "O98–H105": 0.97, "F102–H103": 2.56, "O104–H105": 2.41, "Si74–O98": 2.28}, "angles_deg": {"H103–F102–Si74": 120, "O98–Si74–F102": 80, "F102–H103–O104": 141, "H105–O104–H103": 87, "O104–H105–O98": 119, "Si74–O98–H105": 128}, "imaginary_wavenumber_per_cm": 97, "stiff_vibrations_per_cm": [1653, 1666, 3313, 3723, 3773, 3839], "bonded_neighbours_Å": {"Si74": "F102 1.59, O77 1.64, O63 1.65, O78 1.65, O98 2.28", "O98": "H105 0.97, H99 0.99, Si74 2.28", "F102": "Si74 1.59", "H103": "O104 0.96", "O104": "H103 0.96, H106 0.97", "H105": "O98 0.97"}, "bader_charges_e": {"Si74": 3.36, "O98": -1.26, "F102": -0.87, "H103": 0.6, "O104": -1.18, "H105": 0.6}, "gap_eV": {"r²SCAN+rVV10": 6.28, "HSE06-D3(BJ)": 7.4}, "dipole_e_Å": -0.34}, {"state": "the path's end", "is": "a minimum", "energy_eV": -1.05, "lengths_Å": {"Si74–F102": 1.58, "O104–H103": 0.96, "O98–H105": 0.97, "F102–H103": 2.75, "O104–H105": 2.7, "Si74–O98": 2.73}, "stiff_vibrations_per_cm": [1658, 1664, 3532, 3711, 3738, 3829], "bonded_neighbours_Å": {"Si74": "F102 1.58, O77 1.61, O78 1.63, O63 1.63", "O98": "H105 0.97, H99 0.97", "F102": "Si74 1.58", "H103": "O104 0.96", "O104": "H103 0.96, H106 0.97", "H105": "O98 0.97"}, "bader_charges_e": {"Si74": 3.36, "O98": -1.25, "F102": -0.87, "H103": 0.59, "O104": -1.17, "H105": 0.6}, "gap_eV": {"r²SCAN+rVV10": 5.86, "HSE06-D3(BJ)": 7.01}, "dipole_e_Å": -0.46}, {"state": "the surface after the step", "is": "a minimum", "lengths_Å": {"Si74–F102": 1.58}, "bonded_neighbours_Å": {"Si74": "F102 1.58, O77 1.60, O78 1.61, O63 1.63", "F102": "Si74 1.58"}, "bader_charges_e": {"Si74": 3.36, "F102": -0.86}, "gap_eV": {"r²SCAN+rVV10": 6.17, "HSE06-D3(BJ)": 7.32}, "band_edges_from_the_vacuum_eV": {"r²SCAN+rVV10": {"highest_filled": -8.36, "lowest_empty": -2.18}, "HSE06-D3(BJ)": {"highest_filled": -9.3, "lowest_empty": -1.98}}, "dipole_e_Å": -0.71}, {"state": "the first leaving gas", "is": "a molecule of H₂O", "lengths_Å": {"O98–H105": 0.96}, "stiff_vibrations_per_cm": [1642, 3810, 3912], "bonded_neighbours_Å": {"O98": "H99 0.96, H105 0.96", "H105": "O98 0.96"}, "bader_charges_e": {"O98": -1.14, "H105": 0.57}, "homo_lumo_gap_eV": {"r²SCAN+rVV10": 7.22, "HSE06-D3(BJ)": 7.97}}, {"state": "the second leaving gas", "is": "a molecule of H₂O", "lengths_Å": {"O104–H103": 0.96}, "stiff_vibrations_per_cm": [1642, 3811, 3915], "bonded_neighbours_Å": {"H103": "O104 0.96", "O104": "H106 0.96, H103 0.96"}, "bader_charges_e": {"H103": 0.57, "O104": -1.14}, "homo_lumo_gap_eV": {"r²SCAN+rVV10": 7.22, "HSE06-D3(BJ)": 7.97}}]}, "structures": {"about": "Positions in Å of the reacting groups and the atoms that hold them, with the vacuum along +z. The minima and saddles are r²SCAN+rVV10's. The slab is periodic in its plane, so two bonded atoms may be printed a cell apart.", "the path's start": "O63 7.16 2.83 13.48; Si74 7.38 1.94 14.83; O77 6.17 0.86 14.92; O78 8.73 1.03 14.85; O98 7.26 2.90 16.11; H99 7.45 3.87 15.99; F102 4.79 5.36 15.12; H103 4.59 4.48 15.51; O104 4.47 3.18 16.20; H105 5.40 2.96 16.41; H106 4.17 2.45 15.65", "saddle 1": "O63 7.15 2.73 13.47; Si74 7.35 1.87 14.86; O77 6.25 0.70 15.19; O78 8.54 0.73 14.46; O98 8.29 2.49 16.16; H99 8.37 3.48 16.07; F102 6.01 3.06 15.56; H103 5.98 2.70 16.88; O104 6.46 2.37 17.77; H105 7.43 2.35 17.24; H106 6.18 1.46 17.92", "saddle 2": "O63 7.10 2.78 13.50; Si74 7.55 1.89 14.81; O77 6.30 0.83 14.90; O78 8.78 0.80 14.82; O98 9.25 3.39 14.71; H99 8.80 4.14 15.17; F102 7.33 2.66 16.19; H103 9.34 3.45 17.55; O104 10.31 3.47 17.52; H105 10.12 3.34 15.12; H106 10.57 2.58 17.26", "the path's end": "O63 7.14 2.78 13.52; Si74 7.46 1.81 14.79; O77 6.22 0.78 14.90; O78 8.75 0.82 14.76; O98 9.60 3.50 14.70; H99 9.06 4.14 15.20; F102 7.41 2.66 16.12; H103 9.47 3.77 17.57; O104 10.42 3.64 17.60; H105 10.51 3.74 14.90; H106 10.55 2.79 17.15"}, "run_times": ["search for the step's paths with the learned potential PET-MAD and D3(BJ) (106 atoms): 15,889 s on 16 vCPUs (AMD EPYC).", "starts for a second search with the learned potential PET-MAD and D3(BJ) (106 atoms): 632 s on 8 vCPUs (AMD EPYC).", "searches for saddles and their ends with a learned potential, and not DFT (106 atoms): 53 s on one shared H100.", "single points on a second search's paths with the learned potential PET-MAD and D3(BJ) (106 atoms): 339 s on 4 vCPUs (AMD EPYC).", "r²SCAN+rVV10 relaxation, with the learned potential PET-MAD choosing the steps, 7 runs (100 to 106 atoms): 37 to 154 s each on 16 vCPUs (AMD EPYC, Intel Xeon).", "r²SCAN+rVV10 single point, with a search for lower electronic states, 12 runs (100 to 106 atoms): 53 to 124 s each on 16 vCPUs (AMD EPYC, Intel Xeon).", "r²SCAN+rVV10 relaxation of a molecule in the DFT code, with the learned potential PET-MAD choosing the steps, 4 runs (2 to 3 atoms): 11 to 14 s each on 8 vCPUs (AMD EPYC).", "r²SCAN+rVV10 single point of a molecule in the DFT code, with a search for lower electronic states, 4 runs (2 to 3 atoms): 12 to 24 s each on 8 vCPUs (AMD EPYC).", "r²SCAN+rVV10 search for saddles and their ends in the DFT code, with the learned potential PET-MAD choosing the steps (106 atoms): 1,958 s on 16 vCPUs (AMD EPYC).", "rev-vdW-DF2 single point, with a search for lower electronic states, 3 runs (100 to 106 atoms): 38 to 48 s each on 16 vCPUs (AMD EPYC, Intel Xeon).", "RPBE single point, with a search for lower electronic states, 3 runs (100 to 106 atoms): 29 to 35 s each on 16 vCPUs (AMD EPYC, Intel Xeon).", "HSE06-D3(BJ) single point, with a search for lower electronic states (100 atoms): 18 s on one H100.", "ωB97M-V single point, with a search for lower electronic states (100 atoms): 29 s on one H100.", "rev-vdW-DF2 single point of a molecule in the DFT code, with a search for lower electronic states, 4 runs (2 to 3 atoms): 9 to 25 s each on 8 vCPUs (AMD EPYC, Intel Xeon).", "RPBE single point of a molecule in the DFT code, with a search for lower electronic states, 4 runs (2 to 3 atoms): 6 to 15 s each on 8 vCPUs (AMD EPYC, Intel Xeon).", "HSE06-D3(BJ) single point of a molecule in the DFT code, with a search for lower electronic states, 4 runs (2 to 3 atoms): 12 to 25 s each on 8 vCPUs (AMD EPYC, Intel Xeon).", "ωB97M-V single point of a molecule in the DFT code, with a search for lower electronic states, 4 runs (2 to 3 atoms): 30 to 54 s each on 8 vCPUs (AMD EPYC).", "HSE06-D3(BJ) single point, with a search for lower electronic states (101 atoms): 164 s on 16 vCPUs (AMD EPYC).", "ωB97M-V single point, with a search for lower electronic states (101 atoms): 512 s on 16 vCPUs (AMD EPYC).", "rev-vdW-DF2 single points on 5 structures in the DFT code, with a search for lower electronic states (106 atoms): 130 s on 16 vCPUs (AMD EPYC).", "RPBE single points on 5 structures in the DFT code, with a search for lower electronic states (106 atoms): 123 s on 16 vCPUs (AMD EPYC).", "HSE06-D3(BJ) single points on 5 structures in the DFT code, with a search for lower electronic states (106 atoms): 54 s on one H200.", "ωB97M-V single points on 5 structures in the DFT code, with a search for lower electronic states (106 atoms): 109 s on one H100.", "r²SCAN+rVV10 force constants by finite differences in the DFT code, 7 runs (100 to 106 atoms): 226 to 648 s each on 16 vCPUs (AMD EPYC, Intel Xeon).", "r²SCAN+rVV10 force constants by finite differences in the DFT code, 4 runs (2 to 3 atoms): 25 to 87 s each on 8 vCPUs (AMD EPYC, Intel Xeon).", "HSE06-D3(BJ) single point, with a search for lower electronic states (106 atoms): 11 s on one H200.", "ωB97M-V single point, with a search for lower electronic states (106 atoms): 26 s on one H200.", "search for adsorbed complexes with the learned potential PET-MAD and D3(BJ), 2 runs (106 atoms): 950 to 1,052 s each on 16 vCPUs (AMD EPYC, Intel Xeon).", "single points of a molecule or a capped cluster in HSE06-D3(BJ), ωB97M-V, r²SCAN+rVV10, in a triple-zeta basis, in the DFT code, 12 runs (2 to 14 atoms): 3 to 11 s each on 8 vCPUs (AMD EPYC, AMD EPYC 9755, Intel Xeon).", "CCSD(T) of a molecule or a capped cluster in a triple-zeta basis, with MP2 in a quadruple-zeta one, in the DFT code, 7 runs (2 to 9 atoms): 4 to 47 s each on 8 vCPUs (AMD EPYC, AMD EPYC 9755, Intel Xeon).", "CCSD(T) of a molecule or a capped cluster in a triple-zeta basis, with MP2 in a quadruple-zeta one, in the DFT code, 5 runs (14 atoms): 24 to 31 s each on 16 vCPUs (AMD EPYC)."]}